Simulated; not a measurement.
{"formula": "ZrSe3", "space_group": "P2_1/m", "property": "point defect", "of": {"defect": "As on Se's site", "site": ["Se", "2e", 0.6141, 0.25, 0.8326]}, "method": {"name": "r²SCAN+rVV10 supercell at one k-point, searched from several starting structures in PBEsol, corrected for its size, and set against HSE06's band edges", "program": "VASP 6.6.1, with our DFT code for the band edges and the permittivity, and pydefect 0.10.1 for the correction", "known_error": "Twenty-four acceptors' levels were 0.26 eV from measured ones on average, and mostly too deep; formation energies were 0.5 eV off for Schottky and Frenkel pairs, nearly all in halides, and a like calculation of neutral oxygen vacancies was 0.8 eV off."}, "notes": ["Charges from +3 to −1 were calculated, in a supercell of 48 atoms whose images lie 10.3 Å apart. There, at one mean-value k-point, away from Γ, VASP relaxed 17 defect structures with PBEsol, and then, with r²SCAN+rVV10, the best at each charge that the defect held. A relaxation stops, often at its first step in the second functional, once it is predicted to gain under 4 meV more in the first or 8 meV in the second, and that gain is counted. One that runs out of steps may have up to 50 meV left. The size correction (after Kumagai and Oba) uses a static permittivity of 6.9 to 17.4 by axis. Of three sites it is on the one that is lowest at a charge of −1, by 0.01 and 0.73 eV in PBEsol. Its other charges were started only there, and on another site its levels may differ."], "caution": "Some of these results are doubtful; see the notes after them.", "values": {"host_band_gap_eV": 1.04, "stable_charges": [1, 0, -1], "transition_levels": [{"charges": "+1/0", "above_valence_band_eV": 0.04, "below_conduction_band_eV": 1.0}, {"charges": "0/-1", "above_valence_band_eV": 0.5, "below_conduction_band_eV": 0.54}], "formation_energy_with_fermi_level_at_valence_band_top_eV": {"+3": 1.29, "+2": 1.19, "+1": 1.11, "0": 1.15, "-1": 1.65}, "formation_energy_with_fermi_level_in_mid_gap_eV": 1.13, "growth_for_these_energies": {"favours_the_defect": "most", "chemical_potentials_from_elements_at_0_K_eV": {"As": 0.0, "Se": -0.26}, "in_equilibrium_with": ["elemental As", "solid ZrSe₂ from the Materials Project"]}, "unpaired_electrons": {"+1": 0, "0": 1, "-1": 0}, "capture_of_a_carrier": {"charge_before": 0, "captures": "electron", "zero_phonon_line_eV": 0.54, "relaxation_energy_eV": 0.22, "mean_phonon_energy_meV": 23, "huang_rhys_factor": 9.5, "classical_barrier_to_nonradiative_capture_eV": 0.11, "emission_peak_if_radiative_eV": 0.32, "emission_width_at_300_K_eV": 0.26}}, "structure": {"cell": {"a": 5.438, "b": 3.762, "c": 9.494, "beta": 97.56}, "sites": [["Zr", "2e", 0.2144, 0.25, 0.3435], ["Se", "2e", 0.0446, 0.25, 0.8267], ["Se", "2e", 0.6141, 0.25, 0.8326], ["Se", "2e", 0.737, 0.25, 0.4456]], "relaxed_in": "r²SCAN+rVV10", "starting_structure": "a measured one from the Crystallography Open Database"}, "ground_state": {"method": "r²SCAN+rVV10", "program": "our DFT code", "energy_above_hull_meV_per_atom": 0, "magnetic_order": "none"}, "notes_on_the_results": {"notes": ["Aligned by the mean electrostatic potential, HSE06's valence-band top lies 0.21 eV below r²SCAN+rVV10's, and its conduction-band bottom 0.22 eV above r²SCAN+rVV10's, whose gap is 0.61 eV with the supercell's settings. Unless it is said below, a deep level stays put while those edges move, so its depth changes by that edge's shift.", "At a charge of −1, it has 1 Se at 2.44 Å and 2 Zr at 2.72 Å, where Se had 1 Se at 2.35 Å and 2 Zr at 2.76 Å. At a charge of 0, with one unpaired electron and 44% of the atoms' spin on one As, it has 1 Se at 2.39 Å and 2 Zr at 2.79 Å, where Se had 1 Se at 2.35 Å and 2 Zr at 2.76 Å. At a charge of +1, it has 2 Se at 2.38 to 2.61 Å and 1 Zr at 2.88 Å, where Se had 1 Se at 2.35 Å and 2 Zr at 2.76 Å, and lies 0.6 Å off the site, and one Se atom has moved 0.8 Å towards the defect's site.", "At a charge of +3 it or the atoms near it can rearrange, but the best such structure that was found misses being stable by 0.18 eV where it comes nearest: it has 3 Se at 2.38 to 2.55 Å, where Se had 1 Se at 2.35 Å and 2 Zr at 2.76 Å, and lies 1.4 Å off the site.", "At a charge of 0 the defect can capture an electron from the conduction-band bottom, which frees 0.54 eV. The atoms then move, by 2.1 amu^½ Å in mass-weighted distance, and give 0.22 eV to phonons, so the emission peaks at 0.32 eV. Of that relaxation, 0.05 eV is the correction for the cell's size, mostly for the ions' polarisation beyond it. The motion and its forces are only those within the cell. By the forces that set off that motion, the phonons' mean energy is 23 meV, and so the Huang–Rhys factor is 9.5. That makes the band 0.17 eV wide at half its height in the cold, and 0.26 eV at 300 K. The two states' parabolas cross 0.11 eV up, which is the classical barrier to capture without light. Any error in HSE06's gap passes into these energies. Stiff modes rule the phonons' mean energy, so the Huang–Rhys factor is a lower bound. In our tests in GaN, this method's emission peaks were 0.15 to 0.9 eV too low.", "At a charge of +2, where it isn't stable, the last carriers may be the band's own, which only so small a cell holds near the defect. The level (+1/0) lies inside r²SCAN's own valence band, and would leave the gap if it moved with that edge to HSE06's. The level (+1/0) lies so near the valence-band top that the charge +1 may not be stable. Only the nearest neighbours are listed, so longer bonds may be left out.", "The remaining notes are on the crystal's structure and ground state.", "At its size, the gap in r²SCAN+rVV10 is typically 20 to 40% too narrow, by our tests, and can be under half the real one."]}, "run_times": {"this_property": ["Our DFT code, r²SCAN single point, 2 runs (8 atoms): 15 s (48 k-points) and 20 s (210 k-points) on 4 vCPUs (Intel Xeon).", "Our DFT code, r²SCAN single point with band energies (8 atoms, 120 k-points, bands at 191 k-points): 21 s on 16 vCPUs (Intel Xeon).", "Our DFT code, r²SCAN single point with band energies, 4 runs (8 atoms, 120 k-points): from 7 s (bands at 4 k-points) to 17 s (bands at 29 k-points) on 4 vCPUs, summing to 49 s.", "Our DFT code, HSE06 single point with band energies (8 atoms, 80 k-points, bands at 4 k-points): 56 s on 16 vCPUs (AMD EPYC).", "Our DFT code, r²SCAN DFPT Γ-point phonons, permittivity and Born charges with their ground state (8 atoms, 120 k-points, 480-point k-mesh for the density and further k-points of its own for the field's response): 7.6 min on 16 vCPUs (Intel Xeon).", "pydefect, finite-size charge corrections, 20 runs: 2 to 4 s each on 4 vCPUs, summing to 53 s.", "Its runs, timed or not, include those on the perfect crystal, and any on an element, but not those behind its hull of competing phases."]}}